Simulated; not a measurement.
{"molecule": "WHCl", "what": "How chlorohydridotungsten ionises, takes up an electron and breaks into ions, in the gas", "formula": "HClW", "about": "Each species is calculated as one molecule in vacuum, in its lowest form found. Molecules are chosen to fill series, and some have never been made.", "series": ["The ions of MHCl, in the gas", "The ions of WClX, in the gas", "The ions of WHX, in the gas", "The ions of WHₙCl, in the gas", "The ions of WH₂₋ₙClₙ, in the gas", "The ions of WHClₙ, in the gas", "Ions by the loss of H from MHCl, in the gas", "Ions by the loss of X from WClX, in the gas", "Ions by the loss of H from WHX, in the gas", "Ions by the loss of H from WHClₙ, in the gas", "Ions by the loss of Cl from MHCl, in the gas", "Ions by the loss of Cl from WClX, in the gas", "Ions by the loss of X from WHX, in the gas", "Ions by the loss of Cl from WHₙCl, in the gas", "Ions by the loss of Cl from WHClₙ, in the gas"], "method": {"program": "PySCF 2.15.1, with density fitting. Our own code converges most of its orbitals, by direct minimisation, moves the atoms, and does some of its sums in a faster order.", "structures": "Relaxed in ωB97X-D3(BJ) and def2-TZVP (def2-SVP on C and H past 12 atoms), with core potentials beyond Kr, and with diffuse s and p functions for an anion. Differences of its forces gave the harmonic vibrations. Hirshfeld's charges and spins rest on spherical, spin-restricted Hartree–Fock atoms in their ground configurations, with fractional fillings.", "search": "A neutral's shapes, conformers and spins were searched with the learned potential OrbMol-v2, and then with DFT. Each ion was relaxed in its likely spins, first in def2-SVP, from the neutral's structure, from forms that the potential proposed and, with up to 8 atoms, from stretched and bent ones. It's the lowest form that any start reached, even if its bonds changed. Other isomers weren't searched for, and may lie lower.", "energies": "Differences of single points on those structures, with all electrons and scalar relativity (X2C), in x2c-TZVPPall with diffuse s, p and d functions (on H, x2c-TZVPall with a diffuse s). Each electronic state is the lowest found in ωB97X-D3(BJ), and the other methods start from it. Open shells are unrestricted, and so is a singlet where that was found to lower it. The main method is ωB97M-V, whose VV10 term is added after convergence, and B2GP-PLYP is a double hybrid. Each species has the spin that is lowest in ωB97M-V, unless all three other functionals put another lower. PBE0, and r²SCAN more so, tend to spread a hole or an extra electron too widely, which makes such ions too stable. An anion counts only if it holds its electron, in ωB97M-V and at its own structure, since the energy of one that doesn't depends on the basis.", "CCSD(T)": "On BHandHLYP's determinant of the same state, in x2c-QZVPPall with diffuse s to f functions (on H, x2c-TZVPPall with diffuse s and p). The empty orbitals are cut to the natural ones with fillings over about 10⁻⁴, and MP2 adds the rest. The valence is correlated, with the outer core of groups 1 to 12 and the filled d shell of groups 13 and 14. It isn't extrapolated to a complete basis.", "shared_terms": "Every method's value includes the same spin–orbit shift, from two-component X2C with Boettger's screening, in a split-valence basis, with 30% exact and 70% non-collinear Slater exchange, whose spin part is scaled where a transition metal's spin would otherwise change. In tests that scaling itself lowered a state by up to 0.14 eV (2% of an ionisation energy), and which states had it isn't recorded. The shift can also miss much of a degenerate level's lowering, which matters most in small radicals of heavy metals. Adiabatic values and thresholds are for 0 K, with the same unscaled zero-point energies. Vertical ones have none. An affinity is positive where the anion lies below the neutral.", "neutrals_whose_search_was_refined_in_PBE0-D3(BJ)_in_dft": ["WCl"]}, "checks_against_measurements": ["On 24 measured vertical ionisation energies of transition metals' compounds (d⁰ and d¹⁰ halides and oxides, metallocenes and two carbonyls), ωB97M-V is off by a mean of 0.22 eV (2.3%), which passes the limit of 5% that was set beforehand, as do its trends. It had no case like this one, so this counts as unchecked.", "On 23 measured adiabatic ionisation energies of transition metals' compounds (small oxides, carbonyls, Cp compounds and three monofluorides), ωB97M-V is off by a mean of 0.22 eV (2.9%), which passes the limit of 5% that was set beforehand, as do its trends. It had no case like this one, so this counts as unchecked.", "On 36 measured adiabatic electron affinities of transition metals' compounds (mostly oxides and carbonyls, with only two halides), ωB97M-V is off by a mean of 0.20 eV (9.8%), which passes the limit of 12% that was set beforehand, as do its trends. It had no case like this one, so this counts as unchecked.", "On 14 measured vertical detachment energies (two thirds of them of metal halides' closed-shell anions), ωB97M-V is off by a mean of 0.13 eV (2.7%), but that is too few to judge. It gave no value for 1 more. Its mean signed error is -2.0%, and its largest is 0.22 eV. Its differences between related molecules are 17% off, and 5 of the 5 that are clearly not zero have the right sign. The other methods' mean errors are PBE0-D3(BJ) 11.1% on 14, r²SCAN-D4 15.0% on 14, B2GP-PLYP-D3(BJ) 5.4% on 14, CCSD(T) 1.2% on 14.", "On 16 measured thresholds of dissociative ionisation (of halomethanes, three hydrides and three carbonyls), ωB97M-V is off by a mean of 0.25 eV (2.1%), which passes the limit of 3% that was set beforehand, as do its trends. It had no case like this one, so this counts as unchecked.", "Vertical affinities and the other thresholds have no check of their own."], "check_of_the_search": "120 of these molecules, of up to 25 atoms, were drawn at random and calculated again from other starts, with twice the search. Of 63 main-group ones, 59 kept their ionisation energies and adiabatic affinity within 0.05 eV (about 0.5% of an ionisation energy), and in 1 a value changed by over 0.2 eV or only one search found the ion. Of 57 with a transition metal, 54 kept their ionisation energies and adiabatic affinity within 0.05 eV (about 0.5% of an ionisation energy), and in none a value changed by over 0.2 eV or only one search found the ion.", "check_in_a_second_code": "Psi4 1.11 repeated ωB97M-V's single points for 56 small molecules drawn at random, from its own first guess and with no search for the electronic state. Of 99 adiabatic ionisation energies and affinities, 88 agree within 0.02 eV (about 0.2% of an ionisation energy, or 1% of an affinity), and 9 differ by over 0.1 eV. In 8 of those Psi4's total energies are the higher, as they would be if it stopped in a higher state. The median difference is 0.3 meV. ", "doubts": ["Some of these results are doubtful; see the notes after them."], "ionisation": {"vertical_ionisation_energy": {"eV": {"ωB97M-V": 8.37, "PBE0-D3(BJ)": 8.41, "r²SCAN-D4": 8.37, "B2GP-PLYP-D3(BJ)": 8.3, "CCSD(T)": 8.34}, "agreement": "They agree on its sign, and span 0.11 eV (1% of ωB97M-V's).", "of_which_eV": {"spin–orbit": -0.05}}, "adiabatic_ionisation_energy": {"eV": {"ωB97M-V": 8.17, "PBE0-D3(BJ)": 8.22, "r²SCAN-D4": 8.18, "B2GP-PLYP-D3(BJ)": 8.11, "CCSD(T)": 8.18}, "agreement": "They agree on its sign, and span 0.11 eV (1% of ωB97M-V's).", "of_which_eV": {"zero-point": 0.02, "spin–orbit": -0.05}}, "the_ion's_relaxation_from_the_neutral's_structure_in_ωB97M-V_eV": -0.21, "the_orbital_that_is_emptied_in_ωB97M-V": {"percent_on": {"W 5d": 80, "Cl 3p": 17}, "rms_radius_Å": 1.5, "without_that_electron_it_is_a": "quartet"}}, "attachment": {"vertical_electron_affinity": {"eV": {"ωB97M-V": 0.92, "PBE0-D3(BJ)": 0.99, "r²SCAN-D4": 1.0, "B2GP-PLYP-D3(BJ)": 0.88, "CCSD(T)": 1.02}, "agreement": "They agree on its sign, and span 0.14 eV (15% of ωB97M-V's).", "of_which_eV": {"spin–orbit": -0.03}}, "adiabatic_electron_affinity": {"eV": {"ωB97M-V": 1.36, "PBE0-D3(BJ)": 1.42, "r²SCAN-D4": 1.39, "B2GP-PLYP-D3(BJ)": 1.33, "CCSD(T)": 1.46}, "agreement": "They agree on its sign, and span 0.13 eV (10% of ωB97M-V's).", "of_which_eV": {"zero-point": 0.03, "spin–orbit": -0.06}}, "anion's_vertical_detachment_energy": {"eV": {"ωB97M-V": 1.94, "PBE0-D3(BJ)": 2.07, "r²SCAN-D4": 2.07, "B2GP-PLYP-D3(BJ)": 1.91, "CCSD(T)": 1.99}, "agreement": "They agree on its sign, and span 0.16 eV (8% of ωB97M-V's).", "of_which_eV": {"spin–orbit": -0.12}}, "the_ion's_relaxation_from_the_neutral's_structure_in_ωB97M-V_eV": -0.44, "the_extra_electron's_orbital_in_the_relaxed_anion_in_ωB97M-V": {"percent_on": {"W 5d": 89, "Cl 3p": 9}, "rms_radius_Å": 1.5, "without_that_electron_it_is_a": "quintet"}}, "breaking": {"a_threshold_is": "The least energy that an electron has to bring, for two parts at rest in their lowest forms. An ion can appear later than that, since no barrier or rate of breaking is calculated, and attachment happens only at the molecule's resonances, which aren't calculated either. A negative threshold means that the step gives out energy. To break a bond into neutrals or an ion pair, an electron usually has to excite the molecule first, which can take several eV more than the energy given. Only the breaks that are listed were calculated, and another, such as one within a ligand or the loss of H2 or HX, may need less.", "breaks": [{"parts": [{"species": "WCl", "name": "tungsten monochloride", "spins": {"WCl": "sextet", "WCl⁺": "quintet", "WCl⁻": "quintet"}, "in_ωB97M-V_eV": {"adiabatic ionisation energy": 7.91, "adiabatic electron affinity": 1.68}}, {"species": "H", "name": "hydrogen atom", "spins": {"H": "doublet", "H⁺": "singlet", "H⁻": "singlet"}, "in_ωB97M-V_eV": {"adiabatic ionisation energy": 13.45, "adiabatic electron affinity": 0.76}}], "thresholds": [{"bond dissociation energy at 0 K": "WHCl → WCl + H", "eV": {"ωB97M-V": 3.03, "PBE0-D3(BJ)": 2.89, "r²SCAN-D4": 2.96, "B2GP-PLYP-D3(BJ)": 2.97, "CCSD(T)": 2.96}, "agreement": "They agree on its sign, and span 0.14 eV (5% of ωB97M-V's).", "of_which_eV": {"zero-point": -0.15, "spin–orbit": 0.03}}, {"dissociative ionisation": "e⁻ + WHCl → WCl⁺ + H + 2 e⁻", "eV": {"ωB97M-V": 10.94, "PBE0-D3(BJ)": 10.87, "r²SCAN-D4": 10.94, "B2GP-PLYP-D3(BJ)": 10.81, "CCSD(T)": 10.87}, "agreement": "They agree on its sign, and span 0.13 eV (1% of ωB97M-V's).", "of_which_eV": {"zero-point": -0.14, "spin–orbit": -0.09}, "dissociation_energy_of_WHCl⁺_into_these_in_ωB97M-V_eV": 2.77}, {"dissociative ionisation": "e⁻ + WHCl → WCl + H⁺ + 2 e⁻", "eV": {"ωB97M-V": 16.48, "PBE0-D3(BJ)": 16.53, "r²SCAN-D4": 16.56, "B2GP-PLYP-D3(BJ)": 16.54, "CCSD(T)": 16.56}, "agreement": "They agree on its sign, and span 0.08 eV (0% of ωB97M-V's).", "of_which_eV": {"zero-point": -0.15, "spin–orbit": 0.03}, "dissociation_energy_of_WHCl⁺_into_these_in_ωB97M-V_eV": 8.31}, {"dissociative attachment": "e⁻ + WHCl → WCl⁻ + H", "eV": {"ωB97M-V": 1.35, "PBE0-D3(BJ)": 1.54, "r²SCAN-D4": 1.67, "B2GP-PLYP-D3(BJ)": 1.42, "CCSD(T)": 1.29}, "agreement": "They agree on its sign, and span 0.38 eV (28% of ωB97M-V's).", "of_which_eV": {"zero-point": -0.15, "spin–orbit": -0.22}, "dissociation_energy_of_WHCl⁻_into_these_in_ωB97M-V_eV": 2.71}, {"dissociative attachment": "e⁻ + WHCl → WCl + H⁻", "eV": {"ωB97M-V": 2.27, "PBE0-D3(BJ)": 2.31, "r²SCAN-D4": 2.28, "B2GP-PLYP-D3(BJ)": 2.46, "CCSD(T)": 2.24}, "agreement": "They agree on its sign, and span 0.22 eV (10% of ωB97M-V's).", "of_which_eV": {"zero-point": -0.15, "spin–orbit": 0.03}, "dissociation_energy_of_WHCl⁻_into_these_in_ωB97M-V_eV": 3.63}, {"ion pair": "e⁻ + WHCl → WCl⁺ + H⁻ + e⁻", "eV": {"ωB97M-V": 10.18, "PBE0-D3(BJ)": 10.28, "r²SCAN-D4": 10.26, "B2GP-PLYP-D3(BJ)": 10.3, "CCSD(T)": 10.15}, "agreement": "They agree on its sign, and span 0.15 eV (1% of ωB97M-V's).", "of_which_eV": {"zero-point": -0.14, "spin–orbit": -0.09}}]}, {"parts": [{"species": "WH", "name": "tungsten monohydride", "spins": {"WH": "sextet", "WH⁺": "quintet", "WH⁻": "quintet"}, "in_ωB97M-V_eV": {"adiabatic ionisation energy": 7.92, "adiabatic electron affinity": 0.99}}, {"species": "Cl", "name": "chlorine atom", "spins": {"Cl": "doublet", "Cl⁺": "triplet", "Cl⁻": "singlet"}, "in_ωB97M-V_eV": {"adiabatic ionisation energy": 12.99, "adiabatic electron affinity": 3.59}}], "thresholds": [{"bond dissociation energy at 0 K": "WHCl → WH + Cl", "eV": {"ωB97M-V": 4.44, "PBE0-D3(BJ)": 4.32, "r²SCAN-D4": 4.4, "B2GP-PLYP-D3(BJ)": 4.44, "CCSD(T)": 4.3}, "agreement": "They agree on its sign, and span 0.14 eV (3% of ωB97M-V's).", "of_which_eV": {"zero-point": -0.05, "spin–orbit": 0.02}}, {"dissociative ionisation": "e⁻ + WHCl → WH⁺ + Cl + 2 e⁻", "eV": {"ωB97M-V": 12.36, "PBE0-D3(BJ)": 12.44, "r²SCAN-D4": 12.61, "B2GP-PLYP-D3(BJ)": 12.34, "CCSD(T)": 12.28}, "agreement": "They agree on its sign, and span 0.33 eV (3% of ωB97M-V's).", "of_which_eV": {"zero-point": -0.05, "spin–orbit": -0.21}, "dissociation_energy_of_WHCl⁺_into_these_in_ωB97M-V_eV": 4.19}, {"dissociative ionisation": "e⁻ + WHCl → WH + Cl⁺ + 2 e⁻", "eV": {"ωB97M-V": 17.43, "PBE0-D3(BJ)": 17.29, "r²SCAN-D4": 17.43, "B2GP-PLYP-D3(BJ)": 17.32, "CCSD(T)": 17.2}, "agreement": "They agree on its sign, and span 0.23 eV (1% of ωB97M-V's).", "of_which_eV": {"zero-point": -0.05, "spin–orbit": 0.05}, "dissociation_energy_of_WHCl⁺_into_these_in_ωB97M-V_eV": 9.25}, {"dissociative attachment": "e⁻ + WHCl → WH⁻ + Cl", "eV": {"ωB97M-V": 3.46, "PBE0-D3(BJ)": 3.57, "r²SCAN-D4": 3.65, "B2GP-PLYP-D3(BJ)": 3.59, "CCSD(T)": 3.28}, "agreement": "They agree on its sign, and span 0.37 eV (11% of ωB97M-V's).", "of_which_eV": {"zero-point": -0.07, "spin–orbit": -0.16}, "dissociation_energy_of_WHCl⁻_into_these_in_ωB97M-V_eV": 4.81}, {"dissociative attachment": "e⁻ + WHCl → WH + Cl⁻", "eV": {"ωB97M-V": 0.86, "PBE0-D3(BJ)": 0.8, "r²SCAN-D4": 0.83, "B2GP-PLYP-D3(BJ)": 0.93, "CCSD(T)": 0.78}, "agreement": "They agree on its sign, and span 0.15 eV (17% of ωB97M-V's).", "of_which_eV": {"zero-point": -0.05, "spin–orbit": 0.06}, "dissociation_energy_of_WHCl⁻_into_these_in_ωB97M-V_eV": 2.21}, {"ion pair": "e⁻ + WHCl → WH⁺ + Cl⁻ + e⁻", "eV": {"ωB97M-V": 8.78, "PBE0-D3(BJ)": 8.92, "r²SCAN-D4": 9.03, "B2GP-PLYP-D3(BJ)": 8.83, "CCSD(T)": 8.75}, "agreement": "They agree on its sign, and span 0.28 eV (3% of ωB97M-V's).", "of_which_eV": {"zero-point": -0.05, "spin–orbit": -0.17}}]}], "notes": ["In ωB97M-V the lowest dissociative ionisation here is e⁻ + WHCl → WCl⁺ + H + 2 e⁻, at 10.94 eV. It's the lowest in the other methods too.", "In ωB97M-V the lowest dissociative attachment here is e⁻ + WHCl → WH + Cl⁻, at 0.86 eV. It's the lowest in the other methods too."]}, "structures": [{"species": "WHCl", "spin": "quintet", "⟨S²⟩_in_ωB97M-V": 6.01, "spins_relaxed": ["singlet", "triplet", "quintet"], "starts_relaxed": {"by the learned potential": 30, "by DFT": 15}, "in_ωB97X-D3(BJ)": {"parts": [{"part": "W", "count": 1, "Hirshfeld_charge_e": 0.32, "Hirshfeld_spin": 3.83}, {"part": "H", "count": 1, "distances_Å": {"W–H": 1.723}, "Hirshfeld_charge_e": -0.12, "Hirshfeld_spin": 0.03}, {"part": "Cl", "count": 1, "distances_Å": {"W–Cl": 2.266}, "Hirshfeld_charge_e": -0.19, "Hirshfeld_spin": 0.13}], "angles_degrees": {"Cl–W–H": [121]}, "zero_point_energy_eV": 0.173, "harmonic_wavenumbers_cm⁻¹": "390 450 1956", "atoms_Å": "W 0.000 0.000 0.000; H -0.337 -1.686 0.112; Cl 1.810 0.907 1.017"}}, {"species": "WHCl⁺", "spin": "quartet", "⟨S²⟩_in_ωB97M-V": 3.77, "spins_relaxed": ["doublet", "quartet", "sextet"], "starts_relaxed": {"by the learned potential": 60, "by DFT": 18}, "in_ωB97X-D3(BJ)": {"parts": [{"part": "W", "count": 1, "Hirshfeld_charge_e": 0.92, "Hirshfeld_spin": 2.91}, {"part": "H", "count": 1, "distances_Å": {"W–H": 1.679}, "Hirshfeld_charge_e": -0.03, "Hirshfeld_spin": 0.02}, {"part": "Cl", "count": 1, "distances_Å": {"W–Cl": 2.149}, "Hirshfeld_charge_e": 0.11, "Hirshfeld_spin": 0.07}], "angles_degrees": {"Cl–W–H": [111]}, "zero_point_energy_eV": 0.189, "harmonic_wavenumbers_cm⁻¹": "445 496 2105", "atoms_Å": "W 0.000 0.000 0.000; H -0.442 1.125 1.165; Cl -1.731 -0.930 -0.871"}}, {"species": "WHCl⁻", "spin": "sextet", "⟨S²⟩_in_ωB97M-V": 8.76, "spins_relaxed": ["doublet", "quartet", "sextet"], "electronic_energies_of_other_low_spins_over_this_one_eV": {"quartet": {"ωB97M-V": 0.18, "PBE0-D3(BJ)": 0.52, "r²SCAN-D4": 0.54, "B2GP-PLYP-D3(BJ)": 0.28}}, "starts_relaxed": {"by the learned potential": 60, "by DFT": 24}, "in_ωB97X-D3(BJ)": {"parts": [{"part": "W", "count": 1, "Hirshfeld_charge_e": -0.27, "Hirshfeld_spin": 4.77}, {"part": "H", "count": 1, "distances_Å": {"W–H": 1.827}, "Hirshfeld_charge_e": -0.25, "Hirshfeld_spin": 0.08}, {"part": "Cl", "count": 1, "distances_Å": {"W–Cl": 2.463}, "Hirshfeld_charge_e": -0.47, "Hirshfeld_spin": 0.14}], "angles_degrees": {"Cl–W–H": [180]}, "zero_point_energy_eV": 0.141, "harmonic_wavenumbers_cm⁻¹": "200 204 270 1602", "atoms_Å": "W 0.000 0.000 0.000; H -1.215 -1.242 -0.563; Cl 1.640 1.675 0.756"}}], "notes_on_the_results": {"doubts": ["In the reference determinant of B2GP-PLYP-D3(BJ), WH⁻ is a mixture of spins (⟨S²⟩ is 6.48, against 6.00 for a pure quintet), which makes B2GP-PLYP-D3(BJ) less sure."]}, "run_times": ["search over shapes, conformers and spins, with the learned potential OrbMol-v2, 2 runs (2 to 3 atoms): 11 to 12 s each on 4 vCPUs (AMD EPYC).", "ωB97X-D3(BJ) relaxations of a neutral species, with its vibrations, and its single points in four functionals and with spin–orbit coupling, and its ions at that structure, its Hartree–Fock orbitals and its dipole in small fields, in PySCF, 5 runs (1 to 3 atoms): 6 to 432 s each on 4 vCPUs (AMD EPYC).", "CCSD(T) in a quadruple-zeta basis, in PySCF, 6 runs (2 to 3 atoms): 101 to 375 s each on 8 vCPUs (AMD EPYC).", "search over the ions' shapes, conformers and spins, with the learned potential OrbMol-v2 (3 atoms): 22 s on 4 vCPUs (AMD EPYC).", "ωB97X-D3(BJ) relaxations of a cation, with its vibrations, and its single points in four functionals and with spin–orbit coupling, in PySCF, 5 runs (1 to 3 atoms): 4 to 380 s each on 4 vCPUs (AMD EPYC, Intel Xeon).", "ωB97X-D3(BJ) relaxations of an anion, with its vibrations, and its single points in four functionals and with spin–orbit coupling, in PySCF, 5 runs (1 to 3 atoms): 4 to 462 s each on 4 vCPUs (AMD EPYC).", "CCSD(T) in a quadruple-zeta basis, in PySCF, 9 runs (1 to 2 atoms): 4 to 96 s each on 4 vCPUs (AMD EPYC)."]}